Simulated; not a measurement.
{"material": "amorphous Y₀.₇Ti₀.₃O₁.₄₁N₀.₁₆ on GaN", "family": "amorphous insulators on GaN and silicon carbide", "design": {"channel": "GaN", "host": "Y", "guest": "Ti", "share": 0.3, "nitrogen": 0.1}, "what": "one periodic stack of amorphous Y₀.₇Ti₀.₃O₁.₄₁N₀.₁₆ and GaN(0001), with two interfaces", "formula": "Ga120Ti12Y29H18N127O66", "method": "Quenched from the melt with the learned potential PET-MAD, and partly relaxed in r²SCAN with the channel's inner planes held. The barriers use this stack's line-up, HSE06 edges for the channel, and dielectric-dependent PBE0 edges for the vibrating glass. The channel is two mirrored halves, whose backs are capped with hydrogen and face each other across a gap.", "check_against_measurements": {"summary": "Barriers for holes were compared with 18 photoemission values from three groups, mostly of simple oxides on GaN. A change of insulator within one group's values was 0.63 eV off, against 1.03 eV for predicting no change, but among the metal oxides alone it was hardly better than predicting no change. Barriers for electrons failed the same check (1.6 eV off, no better than no change), and oxynitrides, the interface's own dipole and the other properties are unchecked.", "properties": {"barrier for holes": {"bar": "missed, with an error in a change of 0.63 eV, where 0.5 was allowed and predicting no change gives 1.03", "least_change_taken_as_resolved": "0.65 eV"}}, "failed": {"barrier for electrons": "an error in a change of 1.63 eV, against a bar of 0.50 and 1.60 for predicting no change"}}, "known_limit": "Against 12 measured cases on GaN and SiC, ten of this method's conduction edges were within about 0.8 eV, as often high as low. MgO's was about 3 eV too low, and that of an oxide of Al and Ti 1.5 eV too high. So a change in the barrier for electrons between insulators was no better than predicting none.", "caveats": ["By our own rule, a cell is partly crystallised if its cations' strongest Bragg peak is over half a perfect crystal's. Glassy ones have 0.15 to 0.4 of it, and some lie between.", "The hybrid's gaps of these glasses can miss those of real films by about 2 eV either way. Silica's is 9.9 eV against a measured 8.9 (Afanas'ev and Stesmans, 2000), and MgO's barriers on GaN are 2.3 eV for holes and 0.1 for electrons, against a measured 1.2 and 2.8 (Supardan and colleagues, 2019)."], "quench_ps": 13.8, "partly_crystallised": false, "strongest_bragg_peak_of_the_cations": 0.287, "barriers_ev": {"electrons": 0.883, "holes": 0.817}, "r2scan_gap_at_one_k_point_ev": 1.609, "largest_force_left_ev_angstrom": 0.082, "structure_from_learned_potential": {"lattice_angstrom": [[9.567, 5.524, 0.0], [-9.567, 5.524, 0.0], [0.0, 0.0, 46.044]], "sites_fractional": [["Ga", 0.9997, 0.4997, 0.6083], ["Ga", 0.1648, 0.8314, 0.6097], ["Ga", 0.9985, 0.9967, 0.6086], ["Ga", 0.1655, 0.337, 0.6076], ["Ga", 0.3351, 0.6704, 0.6103], ["Ga", 0.3316, 0.1648, 0.6033], ["Ga", 0.4937, 0.5004, 0.6109], ["Ga", 0.6654, 0.8333, 0.6091], ["Ga", 0.4989, 0.0061, 0.614], ["Ga", 0.6667, 0.3319, 0.6091], ["Ga", 0.8325, 0.6652, 0.6096], ["Ga", 0.8345, 0.1685, 0.6089], ["N", 0.1661, 0.666, 0.5955], ["N", 0.331, 0.9983, 0.5953], ["N", 0.1655, 0.1671, 0.5954], ["N", 0.333, 0.5035, 0.5949], ["N", 0.5007, 0.8396, 0.5962], ["N", 0.4991, 0.334, 0.5963], ["N", 0.6644, 0.6639, 0.5962], ["N", 0.8336, 0.0003, 0.5952], ["N", 0.6661, 0.167, 0.5959], ["N", 0.8321, 0.4988, 0.5953], ["N", 0.9978, 0.8299, 0.5951], ["N", 0.9986, 0.3348, 0.5941], ["Ga", 0.167, 0.6664, 0.5531], ["Ga", 0.3337, 0.998, 0.5527], ["Ga", 0.1653, 0.1666, 0.5522], ["Ga", 0.3338, 0.5014, 0.553], ["Ga", 0.5, 0.8346, 0.5539], ["Ga", 0.5015, 0.3351, 0.5526], ["Ga", 0.6666, 0.6666, 0.5535], ["Ga", 0.8328, 0.9999, 0.553], ["Ga", 0.6661, 0.1658, 0.5536], ["Ga", 0.8336, 0.5002, 0.553], ["Ga", 0.9998, 0.8325, 0.553], ["Ga", 0.9992, 0.3335, 0.5524], ["N", 0.0, 0.5, 0.5391], ["N", 0.1667, 0.8333, 0.5391], ["N", 0.0, 0.0, 0.5391], ["N", 0.1667, 0.3333, 0.5391], ["N", 0.3333, 0.6667, 0.5391], ["N", 0.3333, 0.1667, 0.5391], ["N", 0.5, 0.5, 0.5391], ["N", 0.6667, 0.8333, 0.5391], ["N", 0.5, 0.0, 0.5391], ["N", 0.6667, 0.3333, 0.5391], ["N", 0.8333, 0.6667, 0.5391], ["N", 0.8333, 0.1667, 0.5391], ["Ga", 0.0, 0.5, 0.4966], ["Ga", 0.1667, 0.8333, 0.4966], ["Ga", 0.0, 0.0, 0.4966], ["Ga", 0.1667, 0.3333, 0.4966], ["Ga", 0.3333, 0.6667, 0.4966], ["Ga", 0.3333, 0.1667, 0.4966], ["Ga", 0.5, 0.5, 0.4966], ["Ga", 0.6667, 0.8333, 0.4966], ["Ga", 0.5, 0.0, 0.4966], ["Ga", 0.6667, 0.3333, 0.4966], ["Ga", 0.8333, 0.6667, 0.4966], ["Ga", 0.8333, 0.1667, 0.4966], ["N", 0.1667, 0.6667, 0.4827], ["N", 0.3333, 1.0, 0.4827], ["N", 0.1667, 0.1667, 0.4827], ["N", 0.3333, 0.5, 0.4827], ["N", 0.5, 0.8333, 0.4827], ["N", 0.5, 0.3333, 0.4827], ["N", 0.6667, 0.6667, 0.4827], ["N", 0.8333, 1.0, 0.4827], ["N", 0.6667, 0.1667, 0.4827], ["N", 0.8333, 0.5, 0.4827], ["N", 0.0, 0.8333, 0.4827], ["N", 1.0, 0.3333, 0.4827], ["Ga", 0.1667, 0.6667, 0.4401], ["Ga", 0.3333, 1.0, 0.4401], ["Ga", 0.1667, 0.1667, 0.4401], ["Ga", 0.3333, 0.5, 0.4401], ["Ga", 0.5, 0.8333, 0.4401], ["Ga", 0.5, 0.3333, 0.4401], ["Ga", 0.6667, 0.6667, 0.4401], ["Ga", 0.8333, 1.0, 0.4401], ["Ga", 0.6667, 0.1667, 0.4401], ["Ga", 0.8333, 0.5, 0.4401], ["Ga", 0.0, 0.8333, 0.4401], ["Ga", 1.0, 0.3333, 0.4401], ["N", 0.0, 0.5, 0.4262], ["N", 0.1667, 0.8333, 0.4262], ["N", 0.0, 0.0, 0.4262], ["N", 0.1667, 0.3333, 0.4262], ["N", 0.3333, 0.6667, 0.4262], ["N", 0.3333, 0.1667, 0.4262], ["N", 0.5, 0.5, 0.4262], ["N", 0.6667, 0.8333, 0.4262], ["N", 0.5, 0.0, 0.4262], ["N", 0.6667, 0.3333, 0.4262], ["N", 0.8333, 0.6667, 0.4262], ["N", 0.8333, 0.1667, 0.4262], ["Ga", 0.0, 0.5, 0.3837], ["Ga", 0.1667, 0.8333, 0.3837], ["Ga", 0.0, 0.0, 0.3837], ["Ga", 0.1667, 0.3333, 0.3837], ["Ga", 0.3333, 0.6667, 0.3837], ["Ga", 0.3333, 0.1667, 0.3837], ["Ga", 0.5, 0.5, 0.3837], ["Ga", 0.6667, 0.8333, 0.3837], ["Ga", 0.5, 0.0, 0.3837], ["Ga", 0.6667, 0.3333, 0.3837], ["Ga", 0.8333, 0.6667, 0.3837], ["Ga", 0.8333, 0.1667, 0.3837], ["N", 0.1667, 0.6667, 0.3698], ["N", 0.3333, 1.0, 0.3698], ["N", 0.1667, 0.1667, 0.3698], ["N", 0.3333, 0.5, 0.3698], ["N", 0.5, 0.8333, 0.3698], ["N", 0.5, 0.3333, 0.3698], ["N", 0.6667, 0.6667, 0.3698], ["N", 0.8333, 1.0, 0.3698], ["N", 0.6667, 0.1667, 0.3698], ["N", 0.8333, 0.5, 0.3698], ["N", 0.0, 0.8333, 0.3698], ["N", 1.0, 0.3333, 0.3698], ["H", 0.3333, 1.0, 0.3477], ["H", 0.1667, 0.1667, 0.3477], ["H", 0.3333, 0.5, 0.3477], ["H", 0.5, 0.8333, 0.3477], ["H", 0.6667, 0.6667, 0.3477], ["H", 0.6667, 0.1667, 0.3477], ["H", 0.8333, 0.5, 0.3477], ["H", 0.0, 0.8333, 0.3477], ["H", 1.0, 0.3333, 0.3477], ["Ga", 0.9987, 0.4971, 0.0087], ["Ga", 0.161, 0.8241, 0.9985], ["Ga", 0.0032, 0.009, 0.9981], ["Ga", 0.1749, 0.3375, 0.9984], ["Ga", 0.336, 0.6663, 0.0022], ["Ga", 0.3299, 0.161, 0.9985], ["Ga", 0.5027, 0.4976, 0.9989], ["Ga", 0.6702, 0.838, 0.0001], ["Ga", 0.4913, 0.993, 0.9975], ["Ga", 0.6651, 0.33, 0.9986], ["Ga", 0.8362, 0.6738, 0.9983], ["Ga", 0.8352, 0.168, 0.0023], ["N", 0.1664, 0.6638, 0.0154], ["N", 0.3274, 0.9932, 0.013], ["N", 0.1696, 0.1699, 0.0137], ["N", 0.3387, 0.4999, 0.0143], ["N", 0.5017, 0.8358, 0.0142], ["N", 0.499, 0.3295, 0.0128], ["N", 0.6672, 0.6664, 0.0133], ["N", 0.8356, 0.002, 0.0147], ["N", 0.6614, 0.1625, 0.0132], ["N", 0.8319, 0.5013, 0.0131], ["N", 0.0017, 0.8381, 0.0127], ["N", 0.0066, 0.3343, 0.0152], ["Ga", 0.1685, 0.6687, 0.0577], ["Ga", 0.333, 0.9995, 0.0555], ["Ga", 0.1671, 0.1668, 0.0558], ["Ga", 0.3342, 0.4992, 0.0563], ["Ga", 0.5013, 0.835, 0.0563], ["Ga", 0.4991, 0.3325, 0.0556], ["Ga", 0.6663, 0.6664, 0.0558], ["Ga", 0.8339, 0.9995, 0.0566], ["Ga", 0.6648, 0.1656, 0.0558], ["Ga", 0.8306, 0.5003, 0.0568], ["Ga", 0.0006, 0.8348, 0.0554], ["Ga", 0.0016, 0.3318, 0.0576], ["N", 0.0, 0.5, 0.0703], ["N", 0.1667, 0.8333, 0.0703], ["N", 0.0, 0.0, 0.0703], ["N", 0.1667, 0.3333, 0.0703], ["N", 0.3333, 0.6667, 0.0703], ["N", 0.3333, 0.1667, 0.0703], ["N", 0.5, 0.5, 0.0703], ["N", 0.6667, 0.8333, 0.0703], ["N", 0.5, 0.0, 0.0703], ["N", 0.6667, 0.3333, 0.0703], ["N", 0.8333, 0.6667, 0.0703], ["N", 0.8333, 0.1667, 0.0703], ["Ga", 0.0, 0.5, 0.1128], ["Ga", 0.1667, 0.8333, 0.1128], ["Ga", 0.0, 0.0, 0.1128], ["Ga", 0.1667, 0.3333, 0.1128], ["Ga", 0.3333, 0.6667, 0.1128], ["Ga", 0.3333, 0.1667, 0.1128], ["Ga", 0.5, 0.5, 0.1128], ["Ga", 0.6667, 0.8333, 0.1128], ["Ga", 0.5, 0.0, 0.1128], ["Ga", 0.6667, 0.3333, 0.1128], ["Ga", 0.8333, 0.6667, 0.1128], ["Ga", 0.8333, 0.1667, 0.1128], ["N", 0.1667, 0.6667, 0.1267], ["N", 0.3333, 1.0, 0.1267], ["N", 0.1667, 0.1667, 0.1267], ["N", 0.3333, 0.5, 0.1267], ["N", 0.5, 0.8333, 0.1267], ["N", 0.5, 0.3333, 0.1267], ["N", 0.6667, 0.6667, 0.1267], ["N", 0.8333, 1.0, 0.1267], ["N", 0.6667, 0.1667, 0.1267], ["N", 0.8333, 0.5, 0.1267], ["N", 0.0, 0.8333, 0.1267], ["N", 1.0, 0.3333, 0.1267], ["Ga", 0.1667, 0.6667, 0.1692], ["Ga", 0.3333, 1.0, 0.1692], ["Ga", 0.1667, 0.1667, 0.1692], ["Ga", 0.3333, 0.5, 0.1692], ["Ga", 0.5, 0.8333, 0.1692], ["Ga", 0.5, 0.3333, 0.1692], ["Ga", 0.6667, 0.6667, 0.1692], ["Ga", 0.8333, 1.0, 0.1692], ["Ga", 0.6667, 0.1667, 0.1692], ["Ga", 0.8333, 0.5, 0.1692], ["Ga", 0.0, 0.8333, 0.1692], ["Ga", 1.0, 0.3333, 0.1692], ["N", 0.0, 0.5, 0.1831], ["N", 0.1667, 0.8333, 0.1831], ["N", 0.0, 0.0, 0.1831], ["N", 0.1667, 0.3333, 0.1831], ["N", 0.3333, 0.6667, 0.1831], ["N", 0.3333, 0.1667, 0.1831], ["N", 0.5, 0.5, 0.1831], ["N", 0.6667, 0.8333, 0.1831], ["N", 0.5, 0.0, 0.1831], ["N", 0.6667, 0.3333, 0.1831], ["N", 0.8333, 0.6667, 0.1831], ["N", 0.8333, 0.1667, 0.1831], ["Ga", 0.0, 0.5, 0.2256], ["Ga", 0.1667, 0.8333, 0.2256], ["Ga", 0.0, 0.0, 0.2256], ["Ga", 0.1667, 0.3333, 0.2256], ["Ga", 0.3333, 0.6667, 0.2256], ["Ga", 0.3333, 0.1667, 0.2256], ["Ga", 0.5, 0.5, 0.2256], ["Ga", 0.6667, 0.8333, 0.2256], ["Ga", 0.5, 0.0, 0.2256], ["Ga", 0.6667, 0.3333, 0.2256], ["Ga", 0.8333, 0.6667, 0.2256], ["Ga", 0.8333, 0.1667, 0.2256], ["N", 0.1667, 0.6667, 0.2395], ["N", 0.3333, 1.0, 0.2395], ["N", 0.1667, 0.1667, 0.2395], ["N", 0.3333, 0.5, 0.2395], ["N", 0.5, 0.8333, 0.2395], ["N", 0.5, 0.3333, 0.2395], ["N", 0.6667, 0.6667, 0.2395], ["N", 0.8333, 1.0, 0.2395], ["N", 0.6667, 0.1667, 0.2395], ["N", 0.8333, 0.5, 0.2395], ["N", 0.0, 0.8333, 0.2395], ["N", 1.0, 0.3333, 0.2395], ["H", 0.3333, 1.0, 0.2617], ["H", 0.1667, 0.1667, 0.2617], ["H", 0.3333, 0.5, 0.2617], ["H", 0.5, 0.8333, 0.2617], ["H", 0.6667, 0.6667, 0.2617], ["H", 0.6667, 0.1667, 0.2617], ["H", 0.8333, 0.5, 0.2617], ["H", 0.0, 0.8333, 0.2617], ["H", 1.0, 0.3333, 0.2617], ["O", 0.6063, 0.2148, 0.7311], ["O", 0.0593, 0.1283, 0.7857], ["Y", 0.6401, 0.6207, 0.6788], ["O", 0.4803, 0.0334, 0.8529], ["Y", 0.8573, 0.8705, 0.932], ["O", 0.1702, 0.7411, 0.7623], ["O", 0.677, 0.6818, 0.9098], ["Ti", 0.3555, 0.7991, 0.7479], ["O", 0.6723, 0.3511, 0.6503], ["O", 0.8623, 0.1534, 0.7487], ["Y", 0.3409, 0.3085, 0.9299], ["O", 0.9731, 0.82, 0.7721], ["O", 0.7967, 0.0464, 0.9108], ["O", 0.895, 0.9279, 0.7158], ["Y", 0.8813, 0.4047, 0.8738], ["O", 0.6949, 0.0379, 0.7012], ["O", 0.3904, 0.7637, 0.8249], ["O", 0.7621, 0.5187, 0.7024], ["O", 0.5106, 0.4929, 0.9574], ["Ti", 0.5355, 0.1171, 0.7694], ["Ti", 0.0783, 0.8151, 0.7407], ["O", 0.0561, 0.9073, 0.9051], ["N", 0.6119, 0.3595, 0.842], ["O", 0.6785, 0.8475, 0.9604], ["Y", 0.9069, 0.1952, 0.7971], ["O", 0.2202, 0.769, 0.8987], ["Ti", 0.7981, 0.6792, 0.7872], ["O", 0.1759, 0.828, 0.8291], ["O", 0.0281, 0.1973, 0.6939], ["Y", 0.1208, 0.9847, 0.8047], ["O", 0.1633, 0.2501, 0.9002], ["Y", 0.5045, 0.2032, 0.6806], ["O", 0.0846, 0.5677, 0.8508], ["N", 0.3852, 0.6615, 0.7591], ["Y", 0.2953, 0.607, 0.863], ["O", 0.1912, 0.3534, 0.9586], ["Y", 0.6364, 0.5841, 0.867], ["O", 0.8733, 0.3589, 0.8239], ["O", 0.1545, 0.4731, 0.6939], ["Y", 0.0564, 0.1229, 0.738], ["O", 0.6705, 0.83, 0.6492], ["O", 0.3453, 0.1232, 0.8958], ["O", 0.4748, 0.9944, 0.9568], ["Y", 0.6778, 0.025, 0.8716], ["O", 0.8533, 0.2134, 0.9642], ["Ti", 0.2588, 0.4657, 0.7621], ["O", 0.3716, 0.0015, 0.7903], ["Y", 0.6983, 0.8621, 0.7419], ["N", 0.6652, 0.6478, 0.7613], ["Y", 0.1413, 0.085, 0.8745], ["Y", 0.172, 0.6095, 0.9323], ["Ti", 0.8049, 0.8959, 0.8321], ["O", 0.8442, 0.5742, 0.8852], ["O", 0.6532, 0.8196, 0.8574], ["O", 0.5905, 0.7527, 0.7039], ["Y", 0.0452, 0.5729, 0.8029], ["O", 0.5348, 0.9574, 0.7538], ["O", 0.1484, 0.776, 0.9598], ["Ti", 0.7117, 0.3544, 0.8088], ["O", 0.997, 0.0406, 0.9591], ["O", 0.1594, 0.8234, 0.6491], ["Y", 0.6723, 0.1494, 0.9392], ["O", 0.8384, 0.687, 0.9585], ["O", 0.1559, 0.3472, 0.6467], ["N", 0.9721, 0.902, 0.8421], ["O", 0.5346, 0.2897, 0.7818], ["O", 0.3382, 0.808, 0.7089], ["Y", 0.2967, 0.3675, 0.6851], ["Y", 0.7114, 0.5104, 0.931], ["O", 0.8561, 0.3364, 0.6958], ["Y", 0.2679, 0.954, 0.9315], ["O", 0.3748, 0.4517, 0.7873], ["O", 0.9988, 0.9791, 0.6481], ["O", 0.8435, 0.0837, 0.8403], ["Y", 0.5181, 0.6766, 0.8025], ["O", 0.9888, 0.4938, 0.6503], ["Ti", 0.0143, 0.3311, 0.6722], ["O", 0.6834, 0.1728, 0.7919], ["Ti", 0.8252, 0.4858, 0.6696], ["O", 0.4977, 0.4191, 0.7053], ["Ti", 0.3646, 0.9147, 0.8258], ["N", 0.6705, 0.2197, 0.8923], ["O", 0.3135, 0.1429, 0.9585], ["Y", 0.4176, 0.3358, 0.8186], ["N", 0.8203, 0.5181, 0.7864], ["Y", 0.1708, 0.6651, 0.6779], ["O", 0.7086, 0.6707, 0.8222], ["O", 0.0443, 0.7425, 0.7048], ["Ti", 0.7653, 0.194, 0.7214], ["Y", 0.1276, 0.9522, 0.6788], ["O", 0.2968, 0.1671, 0.6754], ["O", 0.9971, 0.4149, 0.9126], ["Y", 0.0475, 0.7557, 0.8719], ["Y", 0.0034, 0.2265, 0.932], ["O", 0.0941, 0.4247, 0.7827], ["O", 0.1778, 0.9969, 0.7323], ["N", 0.4919, 0.038, 0.6536], ["O", 0.8235, 0.6352, 0.6502], ["Y", 0.6215, 0.4413, 0.7424], ["O", 0.5327, 0.3906, 0.8979], ["O", 0.866, 0.1814, 0.6482], ["O", 0.7434, 0.8945, 0.7936], ["O", 0.4718, 0.4892, 0.6502], ["Y", 0.5073, 0.6749, 0.938], ["Y", 0.8493, 0.0022, 0.6739], ["O", 0.3395, 0.5916, 0.9061], ["O", 0.2364, 0.34, 0.7346], ["O", 0.4291, 0.5238, 0.8437], ["O", 0.3378, 0.6659, 0.9631], ["Y", 0.5082, 0.862, 0.6748], ["Ti", 0.525, 0.2307, 0.8766], ["O", 0.2656, 0.1441, 0.8347], ["O", 0.6721, 0.3336, 0.9584], ["O", 0.3405, 0.6921, 0.6497]]}, "structure_after_r2scan": {"lattice_angstrom": [[9.567, 5.524, 0.0], [-9.567, 5.524, 0.0], [0.0, 0.0, 46.044]], "sites_fractional": [["Ga", 0.9991, 0.4993, 0.6085], ["Ga", 0.1644, 0.831, 0.6099], ["Ga", 0.9981, 0.9959, 0.6086], ["Ga", 0.1649, 0.3365, 0.6077], ["Ga", 0.3344, 0.6696, 0.6104], ["Ga", 0.3309, 0.1647, 0.6045], ["Ga", 0.4934, 0.4998, 0.6109], ["Ga", 0.6648, 0.8321, 0.6093], ["Ga", 0.4986, 0.006, 0.6143], ["Ga", 0.6658, 0.3316, 0.6091], ["Ga", 0.8318, 0.6643, 0.6098], ["Ga", 0.8339, 0.1679, 0.609], ["N", 0.1656, 0.6656, 0.5956], ["N", 0.3305, 0.9985, 0.5956], ["N", 0.165, 0.1668, 0.5955], ["N", 0.3325, 0.5029, 0.595], ["N", 0.5002, 0.8385, 0.5964], ["N", 0.4984, 0.3335, 0.5963], ["N", 0.6643, 0.6633, 0.5962], ["N", 0.833, 0.9995, 0.5954], ["N", 0.6659, 0.167, 0.596], ["N", 0.8316, 0.4983, 0.5954], ["N", 0.9972, 0.829, 0.5952], ["N", 0.9982, 0.3345, 0.5942], ["Ga", 0.167, 0.6664, 0.5533], ["Ga", 0.3336, 0.9983, 0.553], ["Ga", 0.1655, 0.1666, 0.5524], ["Ga", 0.3339, 0.5015, 0.5531], ["Ga", 0.5, 0.8346, 0.5541], ["Ga", 0.5011, 0.3348, 0.5529], ["Ga", 0.6666, 0.6665, 0.5536], ["Ga", 0.8328, 0.9998, 0.5532], ["Ga", 0.666, 0.1658, 0.5537], ["Ga", 0.8335, 0.5001, 0.5531], ["Ga", 0.9996, 0.8322, 0.5531], ["Ga", 0.9992, 0.3336, 0.5525], ["N", 0.0, 0.5, 0.5391], ["N", 0.1667, 0.8333, 0.5391], ["N", 0.0, 0.0, 0.5391], ["N", 0.1667, 0.3333, 0.5391], ["N", 0.3333, 0.6667, 0.5391], ["N", 0.3333, 0.1667, 0.5391], ["N", 0.5, 0.5, 0.5391], ["N", 0.6667, 0.8333, 0.5391], ["N", 0.5, 0.0, 0.5391], ["N", 0.6667, 0.3333, 0.5391], ["N", 0.8333, 0.6667, 0.5391], ["N", 0.8333, 0.1667, 0.5391], ["Ga", 0.0, 0.5, 0.4966], ["Ga", 0.1667, 0.8333, 0.4966], ["Ga", 0.0, 0.0, 0.4966], ["Ga", 0.1667, 0.3333, 0.4966], ["Ga", 0.3333, 0.6667, 0.4966], ["Ga", 0.3333, 0.1667, 0.4966], ["Ga", 0.5, 0.5, 0.4966], ["Ga", 0.6667, 0.8333, 0.4966], ["Ga", 0.5, 0.0, 0.4966], ["Ga", 0.6667, 0.3333, 0.4966], ["Ga", 0.8333, 0.6667, 0.4966], ["Ga", 0.8333, 0.1667, 0.4966], ["N", 0.1667, 0.6667, 0.4827], ["N", 0.3333, 1.0, 0.4827], ["N", 0.1667, 0.1667, 0.4827], ["N", 0.3333, 0.5, 0.4827], ["N", 0.5, 0.8333, 0.4827], ["N", 0.5, 0.3333, 0.4827], ["N", 0.6667, 0.6667, 0.4827], ["N", 0.8333, 1.0, 0.4827], ["N", 0.6667, 0.1667, 0.4827], ["N", 0.8333, 0.5, 0.4827], ["N", 0.0, 0.8333, 0.4827], ["N", 1.0, 0.3333, 0.4827], ["Ga", 0.1667, 0.6667, 0.4401], ["Ga", 0.3333, 1.0, 0.4401], ["Ga", 0.1667, 0.1667, 0.4401], ["Ga", 0.3333, 0.5, 0.4401], ["Ga", 0.5, 0.8333, 0.4401], ["Ga", 0.5, 0.3333, 0.4401], ["Ga", 0.6667, 0.6667, 0.4401], ["Ga", 0.8333, 1.0, 0.4401], ["Ga", 0.6667, 0.1667, 0.4401], ["Ga", 0.8333, 0.5, 0.4401], ["Ga", 0.0, 0.8333, 0.4401], ["Ga", 1.0, 0.3333, 0.4401], ["N", 0.0, 0.5, 0.4262], ["N", 0.1667, 0.8333, 0.4262], ["N", 0.0, 0.0, 0.4262], ["N", 0.1667, 0.3333, 0.4262], ["N", 0.3333, 0.6667, 0.4262], ["N", 0.3333, 0.1667, 0.4262], ["N", 0.5, 0.5, 0.4262], ["N", 0.6667, 0.8333, 0.4262], ["N", 0.5, 0.0, 0.4262], ["N", 0.6667, 0.3333, 0.4262], ["N", 0.8333, 0.6667, 0.4262], ["N", 0.8333, 0.1667, 0.4262], ["Ga", 0.0, 0.5, 0.3837], ["Ga", 0.1667, 0.8333, 0.3837], ["Ga", 0.0, 0.0, 0.3837], ["Ga", 0.1667, 0.3333, 0.3837], ["Ga", 0.3333, 0.6667, 0.3837], ["Ga", 0.3333, 0.1667, 0.3837], ["Ga", 0.5, 0.5, 0.3837], ["Ga", 0.6667, 0.8333, 0.3837], ["Ga", 0.5, 0.0, 0.3837], ["Ga", 0.6667, 0.3333, 0.3837], ["Ga", 0.8333, 0.6667, 0.3837], ["Ga", 0.8333, 0.1667, 0.3837], ["N", 0.1667, 0.6667, 0.3698], ["N", 0.3333, 1.0, 0.3698], ["N", 0.1667, 0.1667, 0.3698], ["N", 0.3333, 0.5, 0.3698], ["N", 0.5, 0.8333, 0.3698], ["N", 0.5, 0.3333, 0.3698], ["N", 0.6667, 0.6667, 0.3698], ["N", 0.8333, 1.0, 0.3698], ["N", 0.6667, 0.1667, 0.3698], ["N", 0.8333, 0.5, 0.3698], ["N", 0.0, 0.8333, 0.3698], ["N", 1.0, 0.3333, 0.3698], ["H", 0.3333, 1.0, 0.3477], ["H", 0.1667, 0.1667, 0.3477], ["H", 0.3333, 0.5, 0.3477], ["H", 0.5, 0.8333, 0.3477], ["H", 0.6667, 0.6667, 0.3477], ["H", 0.6667, 0.1667, 0.3477], ["H", 0.8333, 0.5, 0.3477], ["H", 0.0, 0.8333, 0.3477], ["H", 1.0, 0.3333, 0.3477], ["Ga", 0.9994, 0.4979, 0.0083], ["Ga", 0.1622, 0.8251, 0.9985], ["Ga", 0.0038, 0.0097, 0.9983], ["Ga", 0.1758, 0.3379, 0.9985], ["Ga", 0.3369, 0.6669, 0.0021], ["Ga", 0.3305, 0.1619, 0.9986], ["Ga", 0.5034, 0.4982, 0.9989], ["Ga", 0.6708, 0.8388, 0.0001], ["Ga", 0.4924, 0.9943, 0.9977], ["Ga", 0.666, 0.3312, 0.9986], ["Ga", 0.8368, 0.6746, 0.9983], ["Ga", 0.8363, 0.169, 0.0024], ["N", 0.1674, 0.6647, 0.0153], ["N", 0.3285, 0.9944, 0.013], ["N", 0.1702, 0.1705, 0.0138], ["N", 0.3397, 0.5008, 0.0143], ["N", 0.5024, 0.8368, 0.0141], ["N", 0.4997, 0.3303, 0.0129], ["N", 0.6678, 0.6672, 0.0133], ["N", 0.8363, 0.0028, 0.0148], ["N", 0.6626, 0.1637, 0.0132], ["N", 0.8326, 0.5022, 0.0131], ["N", 0.0027, 0.8387, 0.0127], ["N", 0.0076, 0.3353, 0.0152], ["Ga", 0.1687, 0.6688, 0.0575], ["Ga", 0.333, 0.9996, 0.0555], ["Ga", 0.1671, 0.1669, 0.0558], ["Ga", 0.3343, 0.4993, 0.0562], ["Ga", 0.5013, 0.8352, 0.0562], ["Ga", 0.4991, 0.3327, 0.0555], ["Ga", 0.6662, 0.6665, 0.0557], ["Ga", 0.834, 0.9995, 0.0565], ["Ga", 0.6647, 0.1655, 0.0557], ["Ga", 0.8307, 0.5005, 0.0567], ["Ga", 0.0006, 0.8348, 0.0553], ["Ga", 0.0018, 0.3319, 0.0575], ["N", 0.0, 0.5, 0.0703], ["N", 0.1667, 0.8333, 0.0703], ["N", 0.0, 0.0, 0.0703], ["N", 0.1667, 0.3333, 0.0703], ["N", 0.3333, 0.6667, 0.0703], ["N", 0.3333, 0.1667, 0.0703], ["N", 0.5, 0.5, 0.0703], ["N", 0.6667, 0.8333, 0.0703], ["N", 0.5, 0.0, 0.0703], ["N", 0.6667, 0.3333, 0.0703], ["N", 0.8333, 0.6667, 0.0703], ["N", 0.8333, 0.1667, 0.0703], ["Ga", 0.0, 0.5, 0.1128], ["Ga", 0.1667, 0.8333, 0.1128], ["Ga", 0.0, 0.0, 0.1128], ["Ga", 0.1667, 0.3333, 0.1128], ["Ga", 0.3333, 0.6667, 0.1128], ["Ga", 0.3333, 0.1667, 0.1128], ["Ga", 0.5, 0.5, 0.1128], ["Ga", 0.6667, 0.8333, 0.1128], ["Ga", 0.5, 0.0, 0.1128], ["Ga", 0.6667, 0.3333, 0.1128], ["Ga", 0.8333, 0.6667, 0.1128], ["Ga", 0.8333, 0.1667, 0.1128], ["N", 0.1667, 0.6667, 0.1267], ["N", 0.3333, 1.0, 0.1267], ["N", 0.1667, 0.1667, 0.1267], ["N", 0.3333, 0.5, 0.1267], ["N", 0.5, 0.8333, 0.1267], ["N", 0.5, 0.3333, 0.1267], ["N", 0.6667, 0.6667, 0.1267], ["N", 0.8333, 1.0, 0.1267], ["N", 0.6667, 0.1667, 0.1267], ["N", 0.8333, 0.5, 0.1267], ["N", 0.0, 0.8333, 0.1267], ["N", 1.0, 0.3333, 0.1267], ["Ga", 0.1667, 0.6667, 0.1692], ["Ga", 0.3333, 1.0, 0.1692], ["Ga", 0.1667, 0.1667, 0.1692], ["Ga", 0.3333, 0.5, 0.1692], ["Ga", 0.5, 0.8333, 0.1692], ["Ga", 0.5, 0.3333, 0.1692], ["Ga", 0.6667, 0.6667, 0.1692], ["Ga", 0.8333, 1.0, 0.1692], ["Ga", 0.6667, 0.1667, 0.1692], ["Ga", 0.8333, 0.5, 0.1692], ["Ga", 0.0, 0.8333, 0.1692], ["Ga", 1.0, 0.3333, 0.1692], ["N", 0.0, 0.5, 0.1831], ["N", 0.1667, 0.8333, 0.1831], ["N", 0.0, 0.0, 0.1831], ["N", 0.1667, 0.3333, 0.1831], ["N", 0.3333, 0.6667, 0.1831], ["N", 0.3333, 0.1667, 0.1831], ["N", 0.5, 0.5, 0.1831], ["N", 0.6667, 0.8333, 0.1831], ["N", 0.5, 0.0, 0.1831], ["N", 0.6667, 0.3333, 0.1831], ["N", 0.8333, 0.6667, 0.1831], ["N", 0.8333, 0.1667, 0.1831], ["Ga", 0.0, 0.5, 0.2256], ["Ga", 0.1667, 0.8333, 0.2256], ["Ga", 0.0, 0.0, 0.2256], ["Ga", 0.1667, 0.3333, 0.2256], ["Ga", 0.3333, 0.6667, 0.2256], ["Ga", 0.3333, 0.1667, 0.2256], ["Ga", 0.5, 0.5, 0.2256], ["Ga", 0.6667, 0.8333, 0.2256], ["Ga", 0.5, 0.0, 0.2256], ["Ga", 0.6667, 0.3333, 0.2256], ["Ga", 0.8333, 0.6667, 0.2256], ["Ga", 0.8333, 0.1667, 0.2256], ["N", 0.1667, 0.6667, 0.2395], ["N", 0.3333, 1.0, 0.2395], ["N", 0.1667, 0.1667, 0.2395], ["N", 0.3333, 0.5, 0.2395], ["N", 0.5, 0.8333, 0.2395], ["N", 0.5, 0.3333, 0.2395], ["N", 0.6667, 0.6667, 0.2395], ["N", 0.8333, 1.0, 0.2395], ["N", 0.6667, 0.1667, 0.2395], ["N", 0.8333, 0.5, 0.2395], ["N", 0.0, 0.8333, 0.2395], ["N", 1.0, 0.3333, 0.2395], ["H", 0.3333, 1.0, 0.2617], ["H", 0.1667, 0.1667, 0.2617], ["H", 0.3333, 0.5, 0.2617], ["H", 0.5, 0.8333, 0.2617], ["H", 0.6667, 0.6667, 0.2617], ["H", 0.6667, 0.1667, 0.2617], ["H", 0.8333, 0.5, 0.2617], ["H", 0.0, 0.8333, 0.2617], ["H", 1.0, 0.3333, 0.2617], ["O", 0.6073, 0.2123, 0.7314], ["O", 0.0619, 0.1277, 0.7856], ["Y", 0.639, 0.6178, 0.6792], ["O", 0.4828, 0.0324, 0.8534], ["Y", 0.8596, 0.8719, 0.9318], ["O", 0.1722, 0.745, 0.7629], ["O", 0.6797, 0.683, 0.9101], ["Ti", 0.3549, 0.7973, 0.7479], ["O", 0.6695, 0.3488, 0.6503], ["O", 0.8632, 0.1513, 0.7487], ["Y", 0.3429, 0.3095, 0.9297], ["O", 0.9748, 0.8248, 0.7719], ["O", 0.7988, 0.0496, 0.9111], ["O", 0.8971, 0.9269, 0.715], ["Y", 0.8858, 0.4077, 0.8738], ["O", 0.6944, 0.0322, 0.702], ["O", 0.3942, 0.765, 0.8242], ["O", 0.7601, 0.5148, 0.7026], ["O", 0.5118, 0.4932, 0.9576], ["Ti", 0.5372, 0.1177, 0.7699], ["Ti", 0.0795, 0.8162, 0.7407], ["O", 0.059, 0.9104, 0.9051], ["N", 0.6155, 0.3609, 0.8421], ["O", 0.6797, 0.8486, 0.9605], ["Y", 0.9073, 0.1923, 0.7971], ["O", 0.2241, 0.7747, 0.899], ["Ti", 0.8022, 0.6814, 0.7873], ["O", 0.1809, 0.8313, 0.8298], ["O", 0.0284, 0.1955, 0.6938], ["Y", 0.1254, 0.9861, 0.8048], ["O", 0.1644, 0.2517, 0.9004], ["Y", 0.5052, 0.1997, 0.6808], ["O", 0.0896, 0.5701, 0.8512], ["N", 0.379, 0.6558, 0.759], ["Y", 0.3013, 0.6102, 0.8624], ["O", 0.1927, 0.3528, 0.9588], ["Y", 0.6405, 0.5886, 0.8669], ["O", 0.8768, 0.36, 0.8243], ["O", 0.1519, 0.4718, 0.6939], ["Y", 0.057, 0.1215, 0.738], ["O", 0.6696, 0.8275, 0.6494], ["O", 0.3468, 0.1278, 0.8962], ["O", 0.4769, 0.9976, 0.957], ["Y", 0.6815, 0.0268, 0.8716], ["O", 0.8555, 0.2156, 0.9645], ["Ti", 0.2578, 0.4601, 0.7623], ["O", 0.3724, 0.0077, 0.791], ["Y", 0.7025, 0.8649, 0.7414], ["N", 0.6682, 0.6493, 0.7616], ["Y", 0.1423, 0.0875, 0.8744], ["Y", 0.177, 0.614, 0.9319], ["Ti", 0.8072, 0.8971, 0.8321], ["O", 0.8484, 0.5771, 0.8853], ["O", 0.6577, 0.8226, 0.8583], ["O", 0.5882, 0.7482, 0.7046], ["Y", 0.0498, 0.5719, 0.803], ["O", 0.533, 0.9544, 0.7549], ["O", 0.1515, 0.7785, 0.9597], ["Ti", 0.7153, 0.3549, 0.8091], ["O", 0.9975, 0.0408, 0.9594], ["O", 0.158, 0.8229, 0.6493], ["Y", 0.6745, 0.151, 0.9393], ["O", 0.8387, 0.6876, 0.9585], ["O", 0.1556, 0.3464, 0.6467], ["N", 0.9739, 0.9024, 0.842], ["O", 0.5397, 0.2917, 0.7822], ["O", 0.3372, 0.806, 0.7089], ["Y", 0.2958, 0.3637, 0.6846], ["Y", 0.7142, 0.5113, 0.9306], ["O", 0.8539, 0.3322, 0.6956], ["Y", 0.2689, 0.9571, 0.9313], ["O", 0.3803, 0.4512, 0.7865], ["O", 0.999, 0.9791, 0.648], ["O", 0.8485, 0.0858, 0.8408], ["Y", 0.5206, 0.6767, 0.8014], ["O", 0.9874, 0.4933, 0.6502], ["Ti", 0.0144, 0.3301, 0.6723], ["O", 0.6848, 0.1722, 0.7927], ["Ti", 0.8228, 0.483, 0.6696], ["O", 0.4962, 0.4147, 0.7051], ["Ti", 0.3687, 0.9162, 0.8257], ["N", 0.6731, 0.2241, 0.8926], ["O", 0.3146, 0.1451, 0.9587], ["Y", 0.4212, 0.3378, 0.8184], ["N", 0.8255, 0.5212, 0.7871], ["Y", 0.1688, 0.6643, 0.678], ["O", 0.7105, 0.6752, 0.822], ["O", 0.0428, 0.7406, 0.7051], ["Ti", 0.7653, 0.191, 0.7214], ["Y", 0.1261, 0.9514, 0.6789], ["O", 0.2981, 0.1652, 0.6739], ["O", 0.9997, 0.419, 0.9132], ["Y", 0.0515, 0.7582, 0.8719], ["Y", 0.0053, 0.2292, 0.9322], ["O", 0.0957, 0.4206, 0.7835], ["O", 0.1804, 0.9974, 0.7316], ["N", 0.4949, 0.0356, 0.6539], ["O", 0.8209, 0.6326, 0.6502], ["Y", 0.6183, 0.44, 0.7425], ["O", 0.5355, 0.3941, 0.8978], ["O", 0.8643, 0.1806, 0.6482], ["O", 0.7453, 0.9, 0.7937], ["O", 0.4718, 0.4886, 0.6502], ["Y", 0.5105, 0.6757, 0.938], ["Y", 0.8487, 0.0017, 0.6735], ["O", 0.3446, 0.598, 0.9057], ["O", 0.2359, 0.3372, 0.7341], ["O", 0.4335, 0.5269, 0.8432], ["O", 0.3402, 0.6657, 0.963], ["Y", 0.5069, 0.8575, 0.6752], ["Ti", 0.5277, 0.2344, 0.8769], ["O", 0.266, 0.1489, 0.8349], ["O", 0.6742, 0.3359, 0.9586], ["O", 0.3383, 0.6896, 0.6499]]}, "definitions": "The barrier for holes is the channel's valence edge less the insulator's, and that for electrons is the insulator's conduction edge less the channel's. By our own rule, the glass's valence edge passes over one filled level for every 20 anions, which in oxides usually puts it 0.2 to 0.7 eV under the highest, and with nitrogen can put it further. Its conduction edge passes over up to as many empty levels that are spread over fewer than ten atoms.", "run_times": ["r²SCAN and HSE06 on the channel's crystal (4 atoms): 11 s on 16 vCPUs (Intel Xeon).", "melt, quench and vibrations of the glass with PET-MAD, 6 runs (103 atoms): 1,602 to 2,187 s each on 4 vCPUs (AMD EPYC).", "r²SCAN relaxation of the glass in the DFT code, 6 runs (103 atoms): 245 to 1,110 s each on 16 vCPUs (AMD EPYC, Intel Xeon).", "levels of the glass in the DFT code, once with HSE06 and twice with dielectric-dependent PBE0, 6 runs (103 atoms): 384 to 641 s each on 16 vCPUs (Intel Xeon).", "melt and quench of the insulator on the channel with PET-MAD, 10 runs (282 atoms): 990 to 2,743 s each on 16 vCPUs (AMD EPYC).", "r²SCAN relaxation of the stack in the DFT code, 10 runs (372 atoms): 400 to 1,207 s each on 16 vCPUs (AMD EPYC, Intel Xeon)."]}